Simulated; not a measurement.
{"formula": "RbFeHfS3", "space_group": "P-1", "property": "Bader charges", "method": {"name": "r²SCAN, with Bader's analysis of the density", "program": "our DFT code", "known_error": "In our tests on over 100 crystals, our DFT code's and VASP's mean charges of an element differed by 0.01 e in the median, and by about 0.3 e at most, in perchlorates, where our DFT code's match a calculation with all the electrons."}, "notes": ["Sites are numbered by element in the order of the structure's list, and are given only where an element's atoms differ by 0.05 e or more.", "A Bader charge is not an oxidation state: in a salt it's usually smaller, and in an alloy it also counts how the atoms share the space.", "Our own script averages the atoms' charges, and gives any maximum of the density on a bond between two like atoms of a non-metal or metalloid to those atoms.", "The values leave out spin–orbit coupling.", "The remaining notes are on the crystal's structure and ground state.", "r²SCAN's large moments can open a gap in a chalcogenide or pnictide of Fe, Co or Ni that is really a metal, as FeSe is, though a real gap may also be over twice as wide.", "r²SCAN can choose the wrong magnetic order, or give one to a crystal that really has none.", "r²SCAN puts the magnetic metals Cr, Fe and Co too low in energy beside many of their compounds, so this crystal's energy above the hull may be too high."], "caution": "The crystal's structure or ground state is in some doubt; see the notes after the results.", "structure": {"cell": {"a": 7.439, "b": 8.779, "c": 9.406, "alpha": 113.92, "beta": 90.35, "gamma": 90.2}, "sites": [["Rb", "2i", 0.1229, 0.2755, 0.2529], ["Rb", "2i", 0.3756, 0.7245, 0.7492], ["Fe", "2i", 0.1078, 0.4216, 0.9044], ["Fe", "2i", 0.3645, 0.5933, 0.1069], ["Hf", "2i", 0.1254, 0.8106, 0.3366], ["Hf", "2i", 0.3854, 0.1814, 0.6578], ["S", "2i", 0.1255, 0.7224, 0.042], ["S", "2i", 0.1276, 0.9748, 0.6432], ["S", "2i", 0.1299, 0.3738, 0.6427], ["S", "2i", 0.3733, 0.6254, 0.3644], ["S", "2i", 0.3742, 0.0297, 0.3561], ["S", "2i", 0.3742, 0.3005, 0.9545]], "relaxed_in": "r²SCAN", "starting_structure": "a calculated one from the Alexandria database"}, "values": {"mean_charges_e": {"Rb": 0.83, "Fe": 0.68, "Hf": 2.13, "S": -1.21}, "charges_of_unlike_sites_e": {"Hf1": 2.1, "Hf2": 2.17, "S1": -1.14, "S2": -1.27, "S3": -1.23, "S4": -1.22, "S5": -1.26, "S6": -1.16}, "mean_basin_volumes_Å3": {"Rb": 26.8, "Fe": 12.3, "Hf": 12.5, "S": 28.5}}, "ground_state": {"method": "r²SCAN", "program": "our DFT code", "energy_above_hull_meV_per_atom": 6, "magnetic_order": "antiferromagnetic"}, "notes_on_the_results": {"notes": ["The basins leave out 2% of the cell, where the density is under 0.001 electrons per bohr³.", "The remaining notes are on the crystal's structure and ground state.", "The crystal's relaxation began in space group P2_1/m with 12 atoms in the primitive cell, and didn't keep that symmetry.", "The pattern of the opposed spins is in doubt, since the order that was lowest in rougher runs seems to lack a change of structure by which the ground state gained."]}, "run_times": {"this_property": ["Our DFT code, r²SCAN single point with Bader charges (48 atoms, 48 k-points, spin-polarised): 5.4 min on 16 vCPUs (Intel Xeon)."]}}